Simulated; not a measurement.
{"property": "adsorption energy", "adsorbate": "CF4", "adsorbate_name": "carbon tetrafluoride", "adsorbate_formula": "CF4", "surface": "θ-TaN(0001), with a full layer of NH in the places of the next N", "series": ["Adsorption of the fluoromethanes on θ-TaN(0001), with a full layer of NH in the places of the next N, changing the number of F", "Adsorption of the fluorocarbons on θ-TaN(0001), with a full layer of NH in the places of the next N, changing the carbon frame", "Adsorption of compounds of C on θ-TaN(0001), with a full layer of NH in the places of the next N, changing the ligands", "Adsorption of CF4 on NHx-ended nitrides, changing the nitride"], "definition": "The energy of the slab with one adsorbate, less those of the relaxed clean slab and the free adsorbate, so that a negative one means binding. It has no zero-point, thermal or spin–orbit term.", "method": "Plane-wave PAW DFT, with a dipole correction and Gaussian smearing of 0.2 eV, extrapolated to none. r²SCAN+rVV10 relaxed the slabs at a cutoff of 570 eV with a shifted 2×2 mesh, and their energies are single points with a shifted 3×3 mesh. rev-vdW-DF2 and vdW-DF2 each relaxed the lowest structure and its references again, with no search of its own (so a looser form may be lower in it) and with the slab scaled to its own lattice, at 510 eV (570 for vdW-DF2). The free adsorbate is in a box, at Γ with 0.01 eV of smearing. The DFT code's cutoffs are the middle of a smooth edge, and its single points have its search for lower electronic states. The slab's runs have no spin.", "slab": "The slab was cut from the bulk crystal, with 7 atomic layers, and Ta outermost on both sides. The lowest 3 are held at the bulk's places. Its cell has 48 Ta, 48 N and 12 H, and one adsorbate on one side, which is 1.12 per nm².", "search": "The learned potential PET-MAD with D3 and another learned potential proposed poses from 208 starts and 48 further moves. DFT took a few steps in 10 trials, and went on to relax 4. The search was for the whole molecule, and didn't look for its reactions, whose products may lie much lower. Starts were put in contact, so a barrier may lie between the gas and a structure here.", "known_errors": "This sort of face wasn't checked against measurements. On others r²SCAN+rVV10 mostly bound small adsorbates too strongly, with mean errors of 23% for atoms, radicals and CO on bare metals, 31% for other molecules there and 41% on bare conducting compounds. Against the RPA on its own structures, on Cu, Ru, Mo and TiN, r²SCAN+rVV10 bound molecules more strongly by 0.42 eV on average (44%, in 38 cases), and atoms and radicals by 0.45 eV (12%, in 17). rev-vdW-DF2 did so by 21% and 13%. In 70 random cases, two searches that were at least as thorough as this one differed by over 0.05 eV in five (by up to 1.2 eV, or about 50%), and in a sixth only one of them found a minimum with the molecule whole. So a lower structure is missed in a few per cent or more. In 25 cases, 1.3 to 2 times the area moved the energy by 0.02 eV on average (1%), and 0.19 at most. On ten metallic faces two more held layers moved CO's and O's energies by 0.06 eV on average (2%), and by 0.13 at most.", "notes": ["θ-TaN has the structure of WC, and isn't the usual hexagonal phase, ε. Barrier films are mostly cubic or amorphous. The full, ordered layer is an idealised ending."], "adsorption_energy_eV": {"r²SCAN+rVV10": -0.21, "rev-vdW-DF2": -0.15, "vdW-DF2": -0.19}, "agreement": "The 3 functionals agree on the sign. They span 0.06 eV, or 29% of r²SCAN+rVV10's value.", "in_r²SCAN+rVV10": {"geometry": {"about": "A bond here is a distance within 0.4 Å of the sum of two covalent radii, or 0.3 Å with H.", "binding": "No atom of it is within bonding distance of the surface, and it has no ordinary hydrogen bond.", "pair_that_comes_nearest_to_a_bond_ang": {"adsorbate F to surface H": 2.57}, "height_of_its_lowest_F_over_the_outermost_N_ang": 3.07, "its_most_changed_bonds_free_and_adsorbed_ang": {"C–F": [[1.324, 1.324], [1.324, 1.324], [1.324, 1.324], [1.324, 1.324]]}, "largest_move_in_the_slab_but_for_H_ang": {"N": 0.0}, "shortest_distance_to_its_periodic_images_ang": 8.34}, "parts_of_the_energy_eV": {"straining_the_slab": 0.0, "straining_the_adsorbate": 0.0, "joining_the_two_in_those_shapes": -0.21}, "rVV10's_term_within_the_whole_eV": -0.17, "bader_charges_e": {"net_on_the_adsorbate's_atoms": -0.02}, "dipole_of_the_free_adsorbate_debye": 0.0, "work_function_clean_and_covered_eV": [2.97, 2.94], "vibrations": {"about": "Harmonic and unscaled. The slab is fixed. Modes against the surface are rough, and those under 100 cm⁻¹ aren't listed.", "free_per_cm": [1242, 1238, 1238, 901, 623, 623, 623, 429, 429], "adsorbed_per_cm": [1241, 1227, 1227, 899, 622, 622, 620, 429, 429], "change_of_zero_point_energy_on_adsorption_eV": 0.01}, "structure": {"about": "In Å, from the slab's nearest atom, with z along the outward normal.", "cell_ang": [[10.15, 0.0, 0.0], [-5.075, 8.79, 0.0], [0.0, 0.0, 28.0]], "adsorbate": ["C 0.86 1.49 2.50", "F 1.48 2.57 2.06", "F 0.86 1.49 3.82", "F -0.39 1.50 2.06", "F 1.48 0.41 2.06"], "nearest_atoms_of_the_slab": ["H 0.00 0.00 0.00", "H 0.00 2.99 0.00", "H 2.58 1.49 0.00", "H -2.52 1.49 0.00", "H 2.55 4.42 0.00", "H 2.55 -1.44 0.00", "N 0.01 2.96 -1.01", "N 2.55 1.49 -1.01", "N 0.01 0.02 -1.01", "N 2.55 4.42 -1.01", "N -2.52 1.49 -1.01", "N 2.55 -1.44 -1.01"]}}, "as_the_other_functionals_relaxed_it": {"rev-vdW-DF2": {"lattice_longer_by_percent": 0.3, "distance_from_its_F_to_H_ang": 2.71}, "vdW-DF2": {"lattice_longer_by_percent": 2.7, "distance_from_its_F_to_H_ang": 2.67}}, "orbital_levels_from_the_vacuum_eV": {"about": "An empty level within 1.2 eV of the vacuum is left out.", "r²SCAN+rVV10": {"free_adsorbate": {"highest_filled": -10.92}}}, "runs_below": "They are those on the slab with its adsorbate, and any that ran out of memory. The references' had like inputs, and are left out with their warnings. The first steps were stopped after six on purpose, which the DFT code can call a failure.", "run_times": ["relaxations with a learned potential, and not DFT (113 atoms): 22 s on one shared H100.", "search for poses with the learned potential PET-MAD-S 1.6.0 and D3 (113 atoms): 1,404 s on 16 vCPUs (AMD EPYC).", "r²SCAN+rVV10 first steps from several poses in the DFT code, 3 runs (113 atoms): 547 to 1,276 s each on 8 vCPUs (AMD EPYC).", "r²SCAN+rVV10 relaxation, 2 runs (113 atoms): 321 to 1,139 s each on 8 vCPUs (AMD EPYC, Intel Xeon).", "r²SCAN+rVV10 forces at displaced structures, for vibrations, in the DFT code (113 atoms): 1,708 s on 8 vCPUs (AMD EPYC).", "run in the DFT code that needed more memory, 2 runs: 945 to 1,082 s each on 8 vCPUs (AMD EPYC).", "r²SCAN+rVV10 single point (113 atoms): 1,394 s on 16 vCPUs (Intel Xeon).", "r²SCAN+rVV10 single point (113 atoms): 648 s on 8 vCPUs (AMD EPYC).", "rev-vdW-DF2 relaxation (113 atoms): 275 s on 8 vCPUs (AMD EPYC).", "rev-vdW-DF2 single point (113 atoms): 437 s on 8 vCPUs (Intel Xeon).", "vdW-DF2 relaxation (113 atoms): 234 s on 8 vCPUs (AMD EPYC).", "vdW-DF2 single point (113 atoms): 240 s on 8 vCPUs (AMD EPYC)."]}